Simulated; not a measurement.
{"formula": "MgPtSi", "space_group": "Pnma", "property": "surface energy and work function", "of": {"face": "(1 0 0)", "termination": "half a plane of Mg, with half a plane of Mg at 0.09 Å and Pt at 1.19 Å beneath it as cut"}, "method": {"name": "r²SCAN on a slab", "program": "dft", "known_error": "In our r²SCAN tests, work functions were 0.2 eV too low on average and up to 0.7 (37 faces of 16 crystals), and five elements' mean surface energies within 21% of measurement; compounds' are untested."}, "notes": ["The surface stress is rough: in our test on one face of a metal, it went from 0.8 to 1.9 N/m with the mesh and the thickness.", "The cut isn't flat, but goes round some atoms.", "The cut breaks 20.4 Mg–Pt (2.81 to 3.03 Å), 17.0 Mg–Si (2.80 to 2.89 Å), 6.8 Pt–Si (2.49 Å) and 3.4 Mg–Mg (3.33 Å) bonds per nm², besides 6.8 Mg–Mg (3.40 Å) contacts, for the two new faces together.", "The slab is bare and stoichiometric. A learned potential (PET-OMat) chose its cut and starting positions, from which r²SCAN relaxed it. A reconstruction may have been missed, and no other thickness was tried.", "The values leave out spin–orbit coupling."], "structure": {"cell": {"a": 6.526, "b": 4.087, "c": 7.199}, "sites": [["Mg", "4c", 0.0067, 0.25, 0.1824], ["Pt", "4c", 0.1755, 0.25, 0.5665], ["Si", "4c", 0.2988, 0.25, 0.8819]], "relaxed_in": "r²SCAN", "starting_structure": "a calculated one from the Materials Cloud three-dimensional crystals database, as copied in the data set Massive Atomic Diversity", "slab": {"atoms": 48, "thickness_A": 13.1, "surface_cell": {"a": 7.2, "b": 8.17, "gamma": 90.0}}}, "values": {"surface_energy_J_per_m2": 1.14, "work_function_eV": 3.43, "tensile_surface_stress_averaged_over_directions_N_per_m": 1.6, "outer_atoms_move_out_from_slab_middle_A": {"Mg": -0.33}}, "ground_state": {"method": "r²SCAN", "program": "dft", "energy_above_hull_meV_per_atom": 2, "magnetic_order": "none"}, "notes_on_the_results": {"notes": ["Another cut of this face gives 1.1 J/m²."]}, "run_times": {"this_property": ["The learned potential PET-OMat, first guess at the structure, which DFT may not use (12 atoms): 10 s on 4 vCPUs (AMD EPYC).", "The learned potential PET-OMat, screening and relaxations of candidate slabs, 3 runs (at most 112 atoms): from 65 s (1 face) to 4.7 min (14 faces) on 16 vCPUs (AMD EPYC), summing to 6.9 min.", "r²SCAN relaxation in a fixed cell, 4 runs (cell with vacuum, 5 steps): from 26 s (24 atoms, 54 k-points) to 54 s (48 atoms, 30 k-points) on 16 vCPUs (AMD EPYC), summing to 2.5 min.", "r²SCAN single point, 8 runs: from 16 s (12 atoms, 1,260 k-points) to 67 s (48 atoms, 56 k-points, cell with vacuum) on 16 vCPUs (AMD EPYC), summing to 4.7 min.", "Together these used 3.8 vCPU-hours.", "These runs were for 4 cuts of its faces together."]}}